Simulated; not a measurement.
{"formula": "Sc2MgSi2", "space_group": "P4/mbm", "property": "electric field gradients and quadrupole couplings", "method": {"name": "r²SCAN", "program": "dft", "known_error": "In our tests on 74 crystals, 83 quadrupole couplings of various elements lay typically 10% from the measured ones, and within 25% four times in five, though small ones can be far off."}, "notes": ["The gradients are for atoms at rest. Vzz is the tensor's principal value of largest size. A coupling is the size of eQVzz/h, for the isotope's tabulated quadrupole moment Q (Stone, IAEA, INDC(NDS)-0833, 2021)."], "caution": "Some of these results are doubtful; see the notes after them.", "structure": {"cell": {"a": 6.882, "c": 3.935}, "sites": [["Sc", "4g", 0.1772, 0.6772, 0], ["Mg", "2b", 0, 0, 0.5], ["Si", "4h", 0.3795, 0.8795, 0.5]], "relaxed_in": "r²SCAN", "starting_structure": "a calculated one, made by putting other elements into a structure from the Materials Project or the Crystallography Open Database and relaxing it with the learned potential PET-OMat"}, "values": {"sites": {"Sc": {"Vzz_1e21_V_per_m2": 1.49, "asymmetry": 0.73, "Vzz_axis": "at right angles to c", "isotope": "45Sc", "quadrupole_coupling_size_MHz": 7.93, "highest_NQR_line_MHz": 1.6}, "Mg": {"Vzz_1e21_V_per_m2": -0.05, "asymmetry": 0.0, "isotope": "25Mg", "quadrupole_coupling_size_MHz": 0.236, "highest_NQR_line_MHz": 0.071}, "Si": {"Vzz_1e21_V_per_m2": -2.14, "asymmetry": 0.97}}}, "ground_state": {"method": "r²SCAN", "program": "dft", "energy_above_hull_meV_per_atom": 0, "magnetic_order": "none"}, "notes_on_the_results": {"notes": ["At Mg and Si, a coarser mesh of k-points may change the gradient by up to a quarter, or by 0.04 × 10²¹ V/m² where it is small.", "Where the asymmetry is near 1, Vzz's sign and axis say little."]}, "run_times": {"this_property": ["r²SCAN single point with electric field gradients (10 atoms, 2,106 k-points): 13 s on 16 vCPUs (AMD EPYC).", "r²SCAN single point with electric field gradients (10 atoms, 980 k-points): 17 s on 4 vCPUs (AMD EPYC).", "Together these used 4.6 vCPU-minutes."]}}